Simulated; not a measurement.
{"formula": "CsCuScS3", "space_group": "Cmcm", "property": "electric field gradients and quadrupole couplings", "method": {"name": "r²SCAN", "program": "dft", "known_error": "In our tests on 74 crystals, none a known magnet or with a U, 83 quadrupole couplings lay typically 10% from the measured ones, but small ones can be far off, and in four salts with nearly degenerate d orbitals Fe's Mössbauer splittings were mostly 1.6 to 3 times too large."}, "notes": ["The gradients are for atoms at rest. Vzz is the tensor's principal value of largest size. A coupling is the size of eQVzz/h, for the isotope's tabulated quadrupole moment Q (Stone, IAEA, INDC(NDS)-0833, 2021). A site's number counts its element's sites in the structure's order.", "The gradients are those of the magnetic state, whose order, uneven filling of the orbitals or slight distortion can give a site a gradient or an asymmetry that the structure's symmetry forbids. Where it makes a site's atoms differ, the largest is given. An NQR line leaves out the hyperfine field of that order, which would split it.", "The remaining notes are on the crystal's structure and ground state.", "r²SCAN can give a metal moments that are too large, or that the real one lacks, and can choose the wrong order."], "caution": "Some of these results are doubtful; see the notes after them.", "values": {"sites": {"Cs": {"Vzz_1e21_V_per_m2": 9.47, "asymmetry": 0.35, "isotope": "133Cs", "quadrupole_coupling_size_MHz": 0.786, "highest_NQR_line_MHz": 0.166}, "Cu": {"Vzz_1e21_V_per_m2": 4.32, "asymmetry": 0.51, "Vzz_axis": "along a", "isotope": "63Cu", "quadrupole_coupling_size_MHz": 23.0, "highest_NQR_line_MHz": 12.0}, "Sc": {"Vzz_1e21_V_per_m2": 1.79, "asymmetry": 0.39, "isotope": "45Sc", "quadrupole_coupling_size_MHz": 9.52, "highest_NQR_line_MHz": 2.01}, "S1": {"Vzz_1e21_V_per_m2": -4.78, "asymmetry": 0.61, "isotope": "33S", "quadrupole_coupling_size_MHz": 8.01, "highest_NQR_line_MHz": 4.25}, "S2": {"Vzz_1e21_V_per_m2": 4.95, "asymmetry": 0.4, "isotope": "33S", "quadrupole_coupling_size_MHz": 8.3, "highest_NQR_line_MHz": 4.26}}}, "structure": {"cell": {"a": 3.809, "b": 15.226, "c": 10.112}, "sites": [["Cs", "4c", 0, 0.2611, 0.25], ["Cu", "4c", 0, 0.5419, 0.25], ["Sc", "4a", 0, 0, 0], ["S", "4c", 0, 0.9583, 0.25], ["S", "8f", 0, 0.3894, 0.5512]], "relaxed_in": "r²SCAN", "starting_structure": "a calculated one, made by putting other elements into a structure from the Materials Project or the Crystallography Open Database and relaxing it with the learned potential PET-OMat"}, "ground_state": {"method": "r²SCAN", "program": "dft", "energy_above_hull_meV_per_atom": 22, "magnetic_order": "antiferromagnetic", "kind_of_order_is_decided_in_this_method": false}, "notes_on_the_results": {"notes": ["By Löwdin's projections, Cu's d orbitals hold 9.57 electrons, and dxy + dx²−y² − (dxz + dyz)/2 − dz² is +0.08, with z along the axis of Vzz. These counts move charge from anions to cations, so they compare only between sites with like neighbours, and to about 0.03 electron. A positive imbalance makes Vzz more positive, but uneven p orbitals, which aren't counted, often outweigh it.", "At Cs, Sc, S1 and S2, a coarser mesh of k-points may change the gradient by up to a quarter, or by 0.04 × 10²¹ V/m² where it is small.", "The remaining notes are on the crystal's structure and ground state.", "The magnetic order is undecided, since the lowest states are too close to rank with confidence."]}, "run_times": {"this_property": ["r²SCAN single point with electric field gradients, 2 runs (24 atoms, spin-polarised): 27 s (168 k-points) and 3.4 min (360 k-points) on 16 vCPUs.", "r²SCAN single point (24 atoms, 160 k-points, spin-polarised): 68 s on 16 vCPUs (AMD EPYC).", "Together these used 79 vCPU-minutes."]}}